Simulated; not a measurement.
{"formula": "C11H15N3O6S", "space_group": "P2_1", "property": "spin–orbit splittings at the band edges", "method": {"name": "r²SCAN with spin–orbit coupling", "program": "dft", "known_error": "In our tests on 11 semiconductors with no atom heavier than tellurium, r²SCAN's split-off energies were typically 5% under the measured ones (in Carrier and Wei, arXiv:cond-mat/0403409), while its gaps are usually too narrow, and its spin splittings have had only one test against measurement (Sakano et al., arXiv:1205.3005)."}, "notes": ["The bands, and so the gap, were made self-consistent with spin–orbit coupling, with no atom moved.", "Coordinates of k are in the reciprocal axes of the conventional cell.", "The remaining notes are on the crystal's structure and ground state.", "In a crystal of molecules, the gap in r²SCAN+rVV10 was typically 35 to 45% narrower than by G₀W₀ in our tests."], "caution": "The crystal's structure or ground state is in some doubt; see the notes after the results.", "structure": {"cell": {"a": 5.277, "b": 7.062, "c": 17.137, "beta": 92.26}, "sites": [["C", "2a", 0.0337, -0.0226, 0.2354], ["C", "2a", 0.0345, 0.2858, 0.732], ["C", "2a", 0.1744, 0.6873, 0.538], ["C", "2a", 0.1935, 0.0899, 0.0475], ["C", "2a", 0.224, 0.2488, 0.2912], ["C", "2a", 0.2977, 0, 0.2038], ["C", "2a", 0.2876, 0.2838, 0.0744], ["C", "2a", 0.3462, 0.2144, 0.2125], ["C", "2a", 0.3567, 0.539, 0.5507], ["C", "2a", 0.4165, 0.878, 0.6344], ["C", "2a", 0.4453, 0.0647, 0.3982], ["H", "2a", -0.0112, 0.0764, 0.0526], ["H", "2a", 0.0538, 0.1846, 0.7803], ["H", "2a", 0.1102, 0.5167, 0.8093], ["H", "2a", 0.1211, 0.9727, 0.5637], ["H", "2a", 0.1448, 0.391, 0.2952], ["H", "2a", 0.22, 0.2979, 0.7065], ["H", "2a", 0.2068, 0.3904, 0.0351], ["H", "2a", 0.2224, 0.4615, 0.1638], ["H", "2a", 0.2819, 0.6593, 0.311], ["H", "2a", 0.2462, 0.0581, 0.9878], ["H", "2a", 0.3253, 0.4054, 0.5212], ["H", "2a", 0.3016, 0.9576, 0.3862], ["H", "2a", 0.4381, 0.9208, 0.2396], ["H", "2a", 0.4498, 0.7468, 0.7845], ["H", "2a", 0.4955, 0.2904, 0.0701], ["O", "2a", -0.019, 0.6782, 0.4955], ["O", "2a", 0.0305, 0.1156, 0.2979], ["O", "2a", 0.1316, 0.7233, 0.329], ["O", "2a", 0.2072, 0.7342, 0.097], ["O", "2a", 0.3903, 0.4153, 0.9047], ["O", "2a", 0.4371, 1.0214, 0.6754], ["N", "2a", 0.205, 0.3207, 0.1529], ["N", "2a", 0.2286, 0.8547, 0.5786], ["N", "2a", 0.4158, 0.2287, 0.3562], ["S", "2a", 0.3394, 0.9129, 0.1072]], "relaxed_in": "r²SCAN+rVV10", "starting_structure": "a measured one from the Crystallography Open Database"}, "values": {"r²SCAN_gap_without_the_coupling_eV": 3.96, "r²SCAN_gap_with_the_coupling_eV": 3.96, "valence_top_at": "near k = (0.5, 0, −0.33)", "conduction_bottom_at": "near k = (0.5, 0.42, −0.17)", "valence_spin_splitting_meV": 0, "valence_spin_splitting_coefficient_α_eV_Å": "under 0.05", "conduction_spin_splitting_meV": 0}, "ground_state": {"method": "r²SCAN+rVV10", "program": "dft", "energy_above_hull_meV_per_atom": 230, "magnetic_order": "none"}, "notes_on_the_results": {"notes": ["Without the coupling, neither edge is a threefold level that lies clear of the other bands, so no split-off energy is given.", "Spins at the valence edge: the band's two branches lie within 1 meV of each other. Near the zone-boundary point k = (0.5, 0, −0.5) they have no splitting that is linear in k, or one with a coefficient under 0.05 eV Å.", "Spins at the conduction edge: the band's two branches lie within 1 meV of each other. The edge lies 0.096 Å⁻¹ from the zone-boundary point k = (0.5, 0.5, 0), where time reversal makes them meet, and 1.4 meV lower than the band there. That is more than the splitting, so the edge has been moved by something else, and no linear coefficient describes it.", "The remaining notes are on the crystal's structure and ground state.", "The crystal's relaxation moved far from the starting structure."]}, "run_times": {"this_property": ["r²SCAN single point, 2 runs (72 atoms): 19 s (16 k-points) and 34 s (70 k-points) on 16 vCPUs (Intel Xeon).", "r²SCAN single point with band energies, 3 runs (72 atoms, 16 k-points): from 21 s (bands at 8 k-points) to 29 s (bands at 50 k-points) on 16 vCPUs, summing to 75 s.", "r²SCAN+SOC single point with band energies (72 atoms, 16 k-points, with a search for the band edges over many further k-points): 5.7 min on 16 vCPUs (Intel Xeon).", "Together these used 2.1 vCPU-hours."]}}